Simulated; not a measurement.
{"formula": "EuF2", "space_group": "Fm-3m", "property": "magnetocrystalline anisotropy and orbital moments", "method": {"name": "r²SCAN with spin–orbit coupling, by second variation with a local stand-in for r²SCAN's exchange–correlation kernel in the spins' response", "program": "dft", "known_error": "On insulators of Gd and Eu in our tests, the results that passed our checks missed the measured anisotropy by up to 0.4 meV for each such atom."}, "notes": ["These values belong to the calculated collinear order, which may well not be the real one, and another order would have others.", "The finest k-mesh has 729 points, with 40 empty bands and a smearing of 0.1 eV.", "No self-consistent runs were made, and second variation alone can be far off for an f shell.", "By its cubic symmetry the crystal has no anisotropy of second order.", "The remaining notes are on the crystal's structure and ground state.", "r²SCAN can make the volume of a compound of divalent Eu 5% too small.", "Going by its formulas, the lowest mixture of competing phases holds more trivalent Eu than the crystal does. r²SCAN binds that ion too weakly, and so puts the crystal too low against that mixture, by up to about 60 meV per atom.", "r²SCAN puts europium's filled 4f states too high, so the real gap may be much wider than r²SCAN's.", "r²SCAN can choose the wrong magnetic order, or give one to a crystal that really has none."], "caution": "Some of these results are doubtful; see the notes after them.", "values": {"anisotropy_constant_MJ_per_m3": null}, "structure": {"cell": {"a": 5.807}, "sites": [["Eu", "4a", 0, 0, 0], ["F", "8c", 0.25, 0.25, 0.25]], "relaxed_in": "r²SCAN", "starting_structure": "a measured one from the Crystallography Open Database"}, "ground_state": {"method": "r²SCAN", "program": "dft", "energy_above_hull_meV_per_atom": 0, "magnetic_order": "ferromagnetic", "kind_of_order_is_decided_in_this_method": false}, "notes_on_the_results": {"notes": ["None of the figures below is given as a value, since it is an oxide, a chalcogenide or a halide of Eu with under 0.5 eV of gap in r²SCAN, which is often false, as semilocal functionals put Eu's filled f levels too high, and then spoils the anisotropy.", "Spin–orbit coupling is added to the collinear state by second variation. In r²SCAN the spin moments within atomic spheres are Eu 6.78 μB. The net spin moment gives μ₀M = 1.67 T.", "Orbital moments within atomic spheres, in second variation, with the spins along a, and positive where parallel to the atom's spin: Eu −0.023 μB.", "The remaining notes are on the crystal's structure and ground state.", "The magnetic order is undecided, since the lowest states are too close to rank with confidence.", "The gap depends on the order: in r²SCAN and on the same k-points, another state, with opposed spins and no net moment, has a gap of 0.30 eV."]}, "run_times": {"this_property": ["r²SCAN single point with force-theorem magnetic anisotropy (3 atoms, 9×9×9 k-mesh, spin-polarised): 10 s on 4 vCPUs (AMD EPYC)."]}}